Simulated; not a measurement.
{"formula": "Bi2Te3", "space_group": "C2/m", "property": "band gap under pressure", "method": {"name": "r²SCAN+rVV10, from cells of slightly less and more volume with the shape and atoms relaxed, at 0 K", "program": "dft", "known_error": "In our tests of r²SCAN on nine mostly stiff crystals without moments, the gap's dE/d ln V was on average 1.0 eV from the measured one and its dE/dP 7 meV per GPa, though a soft crystal's error per GPa can be many times that."}, "notes": ["Its molecules, chains or layers are only weakly bound to one another, so the modulus, and any slope per GPa, is rough.", "The remaining notes are on the crystal's structure and ground state.", "A crystal with this formula and space group has been made, but this one began from another, predicted structure, and needn't have the same arrangement of atoms.", "The ground state's two gaps alone don't show whether spin–orbit coupling has inverted the bands.", "Without spin–orbit coupling, the gap in r²SCAN+rVV10 of a compound of Pb, Bi or Po can be far wider than the real one, as it is in PbTe and Bi₂Te₃.", "With spin–orbit coupling a gap in r²SCAN+rVV10 is usually too narrow, unless the bands are inverted, so it needn't be nearer the real one than the gap without."], "caution": "Some of these results are doubtful; see the notes after them.", "values": {"gap_slope_with_pressure_meV_per_GPa": -161, "gap_slope_with_log_volume_eV": 3.73, "least_direct_gap_slope_with_log_volume_eV": 2.06, "hydrostatic_bulk_modulus_GPa": 23.1}, "measured": ["Measured on Bi2Te3 (alpha, rhombohedral tetradymite, R-3m): bulk modulus 32.5 GPa.", "Measured on Bi2Te3 (R-3m): bulk modulus 37.4 GPa (at room temperature).", "Measured on Bi2Te3 (R-3m): pressure slope of the gap -20 meV/GPa."], "structure": {"cell": {"a": 15.362, "b": 4.373, "c": 10.594, "beta": 95.57}, "sites": [["Bi", "4i", 0.1173, 0, 0.4621], ["Bi", "4i", 0.3076, 0, 0.8647], ["Te", "4i", 0.1213, 0, 0.9554], ["Te", "4i", 0.2795, 0, 0.3391], ["Te", "4i", 0.4715, 0, 0.7029]], "relaxed_in": "r²SCAN+rVV10", "starting_structure": "a calculated one from the Open Quantum Materials Database"}, "ground_state": {"method": "r²SCAN+rVV10", "program": "dft", "energy_above_hull_meV_per_atom": 24, "band_gap_eV": 0.71, "band_gap_with_spin_orbit_eV": 0.2, "magnetic_order": "none"}, "notes_on_the_results": {"notes": ["With 2% less and more volume (steps of 0.02 in ln V), and the shape and atoms relaxed, the pressure changes by +0.51 and −0.42 GPa, which is a bulk modulus of 23.1 GPa. Each 1% of volume changes a by 0.47%, b by 0.13% and c by 0.38%, and the angles too.", "The r²SCAN+rVV10 gap changes by −76 meV when squeezed and by +73 meV when stretched, so dE/d ln V is 3.73 eV and dE/dP is −161.1 meV per GPa.", "The least direct gap changes by −42 meV when squeezed and by +41 meV when stretched, so its dE/d ln V is 2.06 eV and its dE/dP is −89.1 meV per GPa.", "Spin–orbit coupling more than halves the gap in r²SCAN+rVV10, so these values, which leave it out, may be far off.", "The remaining notes are on the crystal's structure and ground state.", "The crystal lies 24 meV per atom above another structure of this formula, a measured one (COD 9012064) in space group R-3m."]}, "run_times": {"this_property": ["r²SCAN+rVV10 relaxation in a fixed cell, 9 runs (10 atoms, 120 k-points): from 11 s (3 steps) to 21 s (6 steps) on 16 vCPUs (AMD EPYC), summing to 2.5 min.", "r²SCAN+rVV10 single point with band energies, 3 runs (10 atoms, 81 k-points, bands at 39 k-points): 8 to 9 s each on 16 vCPUs (AMD EPYC), summing to 26 s.", "Together these used 47 vCPU-minutes."]}}